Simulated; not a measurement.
{"formula": "V6Sn2C", "space_group": "P-62m", "property": "Mössbauer parameters", "of": {"nucleus": "119Sn"}, "method": {"name": "r²SCAN", "program": "dft", "known_error": "In our tests its isomer shifts missed 27 measured ones by 0.12 mm/s on average, and its splittings were typically a quarter off, and too large for tin(II)."}, "notes": ["The parameters are for atoms at rest. Velocities are for the γ ray of 23.87 keV. The splitting has the sign of eQVzz, for the excited level's tabulated quadrupole moment Q of −132 mb (Stone, IAEA, INDC(NDS)-0833, 2021).", "The hyperfine field rests on the calculated magnetic order, leaves out its orbital and dipolar parts, and isn't given as a value. At Sb in Pd₂MnSb it was 15% too large (Phys. Rev. C 13, OSTI 7362589).", "The isomer shift is against CaSnO₃ or SnO₂, from the density at the nucleus by a straight line that is fitted to the measured shifts of 27 sites. How well it ranks similar crystals hasn't been tested.", "Spin–orbit coupling is left out, which can move the gradients at and beside Sn. In our tests it moved some heavy elements' by next to nothing, and Bi's in Bi₂Se₃ by over half.", "The gradients are those of the magnetic state, whose order, uneven filling of the orbitals or slight distortion can give a site a gradient or an asymmetry that the structure's symmetry forbids.", "The remaining notes are on the crystal's structure and ground state.", "r²SCAN can give a metal moments that are too large, or that the real one lacks, and can choose the wrong order."], "structure": {"cell": {"a": 6.972, "c": 3.093}, "sites": [["V", "3f", 0.224, 0, 0], ["V", "3g", 0.6671, 0, 0.5], ["Sn", "2c", "1/3", "2/3", 0], ["C", "1b", 0, 0, 0.5]], "relaxed_in": "r²SCAN", "starting_structure": "a calculated one from the Alexandria database"}, "values": {"sites": {"Sn": {"isomer_shift_mm_per_s": 1.68, "quadrupole_splitting_mm_per_s": -1.57, "Vzz_1e21_V_per_m2": 18.9, "asymmetry": 0.04, "Vzz_axis": "along c (towards a neighbouring Sn)", "contact_hyperfine_field_T": null}}}, "ground_state": {"method": "r²SCAN", "program": "dft", "energy_above_hull_meV_per_atom": 105, "magnetic_order": "antiferromagnetic"}, "notes_on_the_results": {"notes": ["At Sn the calculation gives a contact hyperfine field of size 10.2 T.", "By Löwdin's projections, Sn's valence shell holds 1.39 s and 3.22 p electrons, of which the p orbital along the axis of Vzz holds 0.91 electrons, and the two across it 1.16 each on average. These counts move charge from anions to cations, so they compare only between sites with like neighbours, and to about 0.03 electron. In our tests such counts followed large changes of a gradient, but not always those of about 10%. In a few test crystals an s electron was worth about +3.6 mm/s of shift, and a p electron −0.4."]}, "run_times": {"this_property": ["r²SCAN single point with electric field gradients, 2 runs (18 atoms, spin-polarised): 67 s (330 k-points) and 1.9 min (728 k-points) on 16 vCPUs (AMD EPYC).", "r²SCAN single point (18 atoms, 384 k-points, spin-polarised): 1.9 min on 16 vCPUs (AMD EPYC).", "Together these used 79 vCPU-minutes."]}}